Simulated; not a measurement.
{"formula": "Sr3InO", "space_group": "C2/m", "property": "electric field gradients and quadrupole couplings", "method": {"name": "r²SCAN+rVV10", "program": "dft", "known_error": "In our tests on 74 crystals, none a known magnet or with a U, 83 quadrupole couplings lay typically 10% from the measured ones, but small ones can be far off, and in four salts with nearly degenerate d orbitals Fe's Mössbauer splittings were mostly 1.6 to 3 times too large."}, "notes": ["Spin–orbit coupling is left out, which can move the gradients at and beside In. In our tests it moved some heavy elements' by next to nothing, and Bi's in Bi₂Se₃ by over half.", "The gradients are those of the magnetic state, whose order, uneven filling of the orbitals or slight distortion can give a site a gradient or an asymmetry that the structure's symmetry forbids."], "caution": "Some of these results are doubtful; see the notes after them.", "values": {"sites": null}, "structure": {"cell": {"a": 12.211, "b": 4.944, "c": 11.149, "beta": 106.55}, "sites": [["Sr", "4i", 0.0609, 0, 0.1678], ["Sr", "4i", 0.1648, 0, 0.594], ["Sr", "4i", 0.3425, 0, 0.0643], ["In", "4i", 0.475, 0, 0.6281], ["O", "4i", 0.1361, 0, 0.984]], "relaxed_in": "r²SCAN+rVV10", "starting_structure": "a calculated one from the Alexandria database"}, "ground_state": {"method": "r²SCAN+rVV10", "program": "dft", "energy_above_hull_meV_per_atom": 127, "magnetic_order": "ferromagnetic", "kind_of_order_is_decided_in_this_method": false}, "notes_on_the_results": {"notes": ["The gradients are for atoms at rest. Vzz is the tensor's principal value of largest size, in 10²¹ V/m², and η its asymmetry. C_Q is the size of eQVzz/h, for ¹¹⁵In, which has spin 9/2 and Q = +772 mb (Stone, IAEA, INDC(NDS)-0833, 2021). A site's number counts its element's sites in the structure's order. None is given as a value, since a gradient at In didn't settle.", "The gradient at In didn't settle, since its Vzz of about +5.36 changes by 1.93 on a coarser mesh of k-points.", "Vzz at other sites: Sr1 −8.87, Sr2 +2.23, Sr3 +7.19, O −1.19.", "At another element's site that isn't called unsure, a coarser mesh of k-points may change the gradient by up to a quarter, or by 0.04 × 10²¹ V/m² where it is small.", "The remaining notes are on the crystal's structure and ground state.", "The crystal lies 127 meV per atom above another structure of this formula, one from OQMD in space group Pm-3m.", "The magnetic order is undecided, since a rougher run with opposed spins, which are slight within the atomic spheres, ended near or below parallel spins and wasn't followed up. DFT often gives a metal weak moments that the real one lacks, so this one's may not be real."]}, "run_times": {"this_property": ["r²SCAN+rVV10 single point with electric field gradients, with its SCF unconverged, 2 runs (10 atoms, 1,296 k-points, spin-polarised): 6.1 to 15 min each on 16 vCPUs (AMD EPYC).", "r²SCAN+rVV10 single point with electric field gradients (10 atoms, 1,296 k-points, spin-polarised): 8.7 min on 32 vCPUs (Intel Xeon).", "r²SCAN+rVV10 single point with electric field gradients (10 atoms, 640 k-points, spin-polarised): 6.3 min on 16 vCPUs (AMD EPYC).", "Together these used 12 vCPU-hours."]}}